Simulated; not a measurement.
{"formula": "Sc6Rh5Al", "space_group": "Immm", "property": "plasma frequency and Fermi velocity", "method": {"name": "r²SCAN", "program": "The DFT code and BoltzTraP2 26.3.1", "known_error": "In our tests on 28 metals, its plasma frequencies missed the measured ones by 13% in the median and were mostly too high, most of all in the magnets Fe and FeSn, at 1.7 and 2.6 times the measured."}, "notes": ["BoltzTraP2 interpolated the bands from 3306 irreducible k-points. The sums over the Fermi surface are at 300 K, without spin–orbit coupling. The plasma frequency is Drude's, unscreened. All electrons are taken to have one mean free path λ, which isn't calculated. Correlations that make electrons heavier are left out."], "values": {"plasma_frequency_eV": 3.06, "rms_fermi_velocity_1e5_m_per_s": 3.94, "resistivity_times_mean_free_path_1e-16_ohm_m2": 22.1, "lowest_plasma_frequency_eV": 2.96, "highest_plasma_frequency_eV": 3.14, "resistivity_times_mean_free_path_along_best_axis_1e-16_ohm_m2": 21.0, "resistivity_times_mean_free_path_along_worst_axis_1e-16_ohm_m2": 24.4}, "structure": {"cell": {"a": 4.563, "b": 6.507, "c": 13.741}, "sites": [["Sc", "4g", 0, 0.2397, 0], ["Sc", "8l", 0, 0.2547, 0.3299], ["Rh", "2b", 0, 0.5, 0.5], ["Rh", "4i", 0, 0, 0.1678], ["Rh", "4j", 0.5, 0, 0.3377], ["Al", "2c", 0.5, 0.5, 0]], "relaxed_in": "r²SCAN", "starting_structure": "a calculated one from the Alexandria database"}, "ground_state": {"method": "r²SCAN", "program": "dft", "energy_above_hull_meV_per_atom": 39, "magnetic_order": "none"}, "notes_on_the_results": {"notes": ["The plasma frequency is 3.14 eV along c, 3.09 along a and 2.96 along b, with a root mean square of 3.06. On their own k-mesh, these sums have 0.39 states per eV and atom at the Fermi level.", "The resistivity times λ is 21.0 × 10⁻¹⁶ Ω m² along c, 21.2 along a and 24.4 along b, with a harmonic mean of 22.1."]}, "run_times": {"this_property": ["r²SCAN single point with band energies, 12 runs (12 atoms, 240 k-points): from 11 s (bands at 66 k-points) to 48 s (bands at 1,102 k-points) on 16 vCPUs (AMD EPYC), summing to 4.7 min.", "BoltzTraP2, band interpolation and Boltzmann transport, 4 runs (12 atoms, 8 bands): from 3 s (66 irreducible k-points) to 14 s (1,178 irreducible k-points) on 4 vCPUs (AMD EPYC), summing to 27 s.", "BoltzTraP2, band interpolation and Boltzmann transport (12 atoms, 8 bands, 3,306 irreducible k-points): 34 s on 32 vCPUs (Intel Xeon).", "Together these used 95 vCPU-minutes."]}}